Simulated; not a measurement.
{"formula": "Mn2Hf3S8", "space_group": "C2/m", "property": "effective masses", "method": {"name": "r²SCAN without spin–orbit coupling or phonons, as the bare bands' conductivity masses, averaged over each edge's carriers at 300 K", "program": "The DFT code and BoltzTraP2 26.3.1", "known_error": "We have no test on magnets, whose masses depend strongly on the functional."}, "notes": ["A carrier's mass is the harmonic mean over directions.", "The distance to the next band is the least at one k-point, among the states within 0.1 eV of the edge.", "The moments are held in their order, which a real crystal may have lost at 300 K. Another order, even of nearly the same energy, can halve or double a heavy mass.", "The remaining notes are on the crystal's structure and ground state.", "r²SCAN can choose the wrong magnetic order, or give one to a crystal that really has none."], "caution": "Some of these results are doubtful; see the notes after them.", "structure": {"cell": {"a": 12.002, "b": 7.289, "c": 6.407, "beta": 95.86}, "sites": [["Mn", "4i", 0.2822, 0, 0.9371], ["Hf", "2a", 0, 0, 0], ["Hf", "4h", 0, 0.254, 0.5], ["S", "4i", 0.1173, 0, 0.3493], ["S", "4i", 0.3813, 0, 0.6271], ["S", "8j", 0.1262, 0.2385, 0.851]], "relaxed_in": "r²SCAN", "starting_structure": "a calculated one from the Alexandria database"}, "values": {"electron_mass_mₑ": 0.73, "electron_masses_by_direction_mₑ": {"along b": 0.35, "at 24° from c": 0.9, "along [101]": 6.5}, "electron_density_of_states_mass_mₑ": 1.2, "effective_density_of_conduction_states_at_300_K_per_cm3": 3.5e+19, "distance_to_the_next_conduction_band_of_its_spin_eV": 0.12, "hole_mass_mₑ": 1.8, "hole_masses_by_direction_mₑ": {"along b": 0.74, "at 6° from the normal to the ab plane": 5.8, "at 6° from a": 9.1}, "hole_density_of_states_mass_mₑ": 3.0, "effective_density_of_valence_states_at_300_K_per_cm3": 1.3e+20, "distance_to_the_next_valence_band_of_its_spin_eV": 0.5}, "ground_state": {"method": "r²SCAN", "program": "dft", "energy_above_hull_meV_per_atom": 40, "magnetic_order": "antiferromagnetic"}, "notes_on_the_results": {"notes": ["The gap of these bands, 0.87 eV, is well under HSE06's, 1.62, so their edges may be other states than the real ones, or have other shapes.", "The magnetic cell is twice as large as the crystal's primitive cell. That folds the bands, so the next band can be the same one, brought from another wavevector.", "The remaining notes are on the crystal's structure and ground state.", "Without a U, the gap in r²SCAN of a compound with moments on an open d shell can be several times too narrow."]}, "run_times": {"this_property": ["r²SCAN single point with band energies, 6 runs (26 atoms, 72 k-points, spin-polarised): from 34 s (bands at 1 k-point) to 3.1 min (bands at 320 k-points) on 16 vCPUs (AMD EPYC), summing to 13 min.", "BoltzTraP2, band interpolation and Boltzmann transport (26 atoms, 14 bands, 481 irreducible k-points): 6 s on 4 vCPUs (AMD EPYC).", "Together these used 3.4 vCPU-hours."]}}